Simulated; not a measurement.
{"formula": "C10H12BrNO4", "space_group": "P-1", "property": "effective masses", "method": {"name": "r²SCAN+rVV10 without spin–orbit coupling or phonons, as the bare bands' conductivity masses, averaged over each edge's carriers at 300 K", "program": "The DFT code and BoltzTraP2 26.3.1"}, "notes": ["A carrier's mass is the harmonic mean over directions.", "The distance to the next band is the least at one k-point, among the states within 0.1 eV of the edge.", "A density-of-states mass gives the effective density of states at 300 K, and can lie under the conductivity mass where a band isn't parabolic.", "Values are capped at 50 mₑ. A heavier mass is only rough, and the interpolation's noise can make it far too light.", "Coordinates of k are in the reciprocal axes of the conventional cell.", "The remaining notes are on the crystal's structure and ground state.", "In a crystal of molecules, the gap in r²SCAN+rVV10 was typically 35 to 45% narrower than by G₀W₀ in our tests."], "caution": "Some of these results are doubtful; see the notes after them.", "values": {"electron_mass_mₑ": 12, "electron_masses_by_direction_mₑ": {"at 16° from [111]": 5.2, "along [1−1−1]": 16, "at 5° from [01−1]": "over 50"}, "electron_density_of_states_mass_mₑ": 10, "effective_density_of_conduction_states_at_300_K_per_cm3": 8.2e+20, "conduction_bottom_at": "zone-boundary point k = (0, 0, 0.5)", "distance_to_the_next_conduction_band_eV": 0.06, "hole_mass_mₑ": 15, "hole_masses_by_direction_mₑ": {"at 16° from [101]": 10, "at 18° from b": 17, "at 17° from [1−1−1]": 21}, "hole_density_of_states_mass_mₑ": 11, "effective_density_of_valence_states_at_300_K_per_cm3": 9.1e+20, "valence_top_at": "zone-boundary point k = (0.5, −0.5, 0)", "distance_to_the_next_valence_band_eV": 0.01}, "structure": {"cell": {"a": 6.909, "b": 9.638, "c": 10.242, "alpha": 124.69, "beta": 99.51, "gamma": 93.4}, "sites": [["C", "2i", -0.0011, 0.2923, 0.2761], ["C", "2i", 0.0591, 0.534, 0.2622], ["C", "2i", 0.1043, 0.4524, 0.3362], ["C", "2i", 0.0954, 0.5489, 0.8778], ["C", "2i", 0.1563, 0.7882, 0.8628], ["C", "2i", 0.2026, 0.7103, 0.9417], ["C", "2i", 0.3753, 0.272, 0.0529], ["C", "2i", 0.3251, 0.9764, 0.233], ["C", "2i", 0.3705, 0.8056, 0.0966], ["C", "2i", 0.4514, 0.2383, 0.7127], ["H", "2i", 0.0346, 0.2348, 0.3399], ["H", "2i", 0.1433, 0.659, 0.3127], ["H", "2i", 0.1333, 0.4877, 0.9375], ["H", "2i", 0.2458, 0.9095, 0.9065], ["H", "2i", 0.2236, 0.2151, 0.0349], ["H", "2i", 0.3155, 0.171, 0.7091], ["H", "2i", 0.2885, 0.0549, 0.1908], ["H", "2i", 0.3701, 0.3783, 0.0421], ["H", "2i", 0.4188, 0.3466, 0.7114], ["H", "2i", 0.5078, 0.1506, 0.6053], ["H", "2i", 0.4648, 0.3195, 0.1741], ["H", "2i", 0.4516, 0.0478, 0.3386], ["O", "2i", 0.3151, 0.4599, 0.5406], ["O", "2i", 0.3388, 0.6896, 0.5484], ["O", "2i", 0.4003, 0.693, 0.1402], ["O", "2i", 0.453, 0.1377, 0.9261], ["N", "2i", 0.2647, 0.5399, 0.485], ["Br", "2i", 0.0971, 0.9421, 0.308]], "relaxed_in": "r²SCAN+rVV10", "starting_structure": "a measured one from the Crystallography Open Database"}, "ground_state": {"method": "r²SCAN+rVV10", "program": "dft", "energy_above_hull_meV_per_atom": 389, "magnetic_order": "none"}, "notes_on_the_results": {"notes": ["Electrons, whose edge lies at the zone-boundary point k = (0, 0, 0.5): 5.20 mₑ at 16° from [111], 16.5 along [1−1−1] and 500 at 5° from [01−1], with a harmonic mean of 11.8. Their density-of-states mass, with all bands and valleys, is 10.2 mₑ. At the edge's own wavevector, the next band lies 0.30 eV higher. Among the states within 0.1 eV of the edge, that vertical distance falls to about 0.06 eV.", "HSE06 puts the valence top at Γ, so the holes' masses may differ from these.", "The remaining notes are on the crystal's structure and ground state.", "The crystal's relaxation moved far from the starting structure.", "Its volume ends 10% smaller than in the measured structure from which it began. The calculation leaves out thermal and zero-point expansion."], "on_the_method": {"known_error": "We have no test on crystals of molecules or on bands as narrow as its electrons' and holes', whose masses depend strongly on the functional, and whose real carriers often hop as small polarons."}}, "run_times": {"this_property": ["r²SCAN+rVV10 single point with band energies, 5 runs (56 atoms, 24 k-points): from 6 s (bands at 1 k-point) to 47 s (bands at 320 k-points) on 16 vCPUs (AMD EPYC), summing to 2.3 min.", "BoltzTraP2, band interpolation and Boltzmann transport (56 atoms, 10 bands, 314 irreducible k-points): 5 s on 4 vCPUs (AMD EPYC).", "Together these used 37 vCPU-minutes."]}}